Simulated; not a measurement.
{"formula": "Sc5Ni2Si", "space_group": "I4/mcm", "property": "optical response and colour of a metal", "method": {"name": "r²SCAN", "program": "dft", "known_error": "In our tests on 21 metals, its reflectance near 633 nm missed the measured one by 4 percentage points in the median, but by 19 to 28 in copper, TiN and AuAl₂, and in an earlier test by 38 in VN."}, "notes": ["The spectrum is that of independent particles, without local fields or spin–orbit coupling. The free electrons' damping isn't calculated, but taken as 0.1 eV. The transitions between bands are smeared by 0.1 eV, and their lifetimes, which would smooth peaks and dips, are left out.", "A reflectance is a flat surface's at normal incidence, and the colour is that of its mirror reflection in daylight. They and ε are means over polarisations. The film is free-standing and has that mean ε, and the sunlight is AM1.5G. The sphere is far smaller than the wavelength, and a value for a range is a mean over photon energy. The dip is the lowest clear local minimum from 390 to 750 nm, and its place is only rough.", "The lowest plasmon is taken as the first energy at which ε₁ rises through zero with an ε₂ under 2, or under 5 if that zero is sharp. The strongest peak of energy loss can lie far higher. Over 8 eV ε₁ often grazes zero, so the plasmon can be many eV wide, and another zero could have counted. Its energy hasn't been tested against measurement."], "values": {"unscreened_plasma_energy_of_free_electrons_eV": 2.17, "least_unscreened_plasma_energy_over_polarisations_eV": 1.99, "polarisation_of_plasmon_and_onset": "along c", "lowest_plasmon_eV": 13.8, "interband_onset_eV": null, "reflectance_percent": {"450 nm": 47, "550 nm": 51, "633 nm": 56, "650 nm": 57}, "permittivity_at_633_nm": {"ε1": -3.2, "ε2": 17}, "dip_in_reflectance": {"wavelength_nm": 480, "reflectance_percent": 45}, "interband_ε2": {"0.5 eV": 79, "0.75 eV": 47, "1 eV": 37, "1.25 eV": 27, "1.5 eV": 22, "2 eV": 16, "3 eV": 14, "5 eV": 6.8}, "plasmonic_quality_−ε1/ε2_at_633_nm": 0.19, "colour_CIELAB": {"L*": 77, "a*": 4, "b*": 4, "C*": 6}, "sunlight_absorbed_by_an_opaque_piece_percent": 43, "daylight_through_a_10_nm_film_percent": 30, "width_of_hyperbolic_range_eV": 0.0, "absorption_of_a_small_sphere_in_water_um2_per_um3": {"400 to 700 nm": 18, "700 to 1350 nm": 5.7}, "mean_interband_ε2_from_800_to_2500_nm": 39}, "structure": {"cell": {"a": 6.988, "c": 12.148}, "sites": [["Sc", "4c", 0, 0, 0], ["Sc", "16l", 0.1609, 0.6609, 0.144], ["Ni", "8h", 0.372, 0.872, 0], ["Si", "4a", 0, 0, 0.25]], "relaxed_in": "r²SCAN", "starting_structure": "a calculated one from the Alexandria database"}, "ground_state": {"method": "r²SCAN", "program": "dft", "energy_above_hull_meV_per_atom": 36, "magnetic_order": "none"}, "notes_on_the_results": {"notes": ["The free electrons' plasma energy is 2.17 eV (2.0 across c and 2.5 along c). The plasmon is given for light polarised along c, where the crystal conducts best. That polarisation's ε₁ first rises through zero at 1.34 eV, but with an ε₂ of 25 that is too damped to count as a plasmon. The lowest zero that is sharp, or has little loss, is the plasmon at 13.80 eV.", "For light polarised along c, the ε₂ of the transitions between bands is already over 1 at 0.3 eV, the lowest energy that is looked at, so no onset is given. A clear window, in which it stays under 1 just above the plasmon, is looked for only where the plasmon lies under 5 eV.", "At 633 nm, by axis, ε is −0.71 + 17i across c and −8.3 + 15i along c. Depending on the polarisation, it reflects 52% across c and 62% along c, a contrast of 10 points.", "The absorption of a small sphere of it in water has no strong, clear peak between 0.5 and 5 eV, but rises to 76 μm² per μm³ by 5 eV. The sphere's plasmon needs ε₁ near −3.5 and a small ε₂.", "From 1.35 eV to 1.63 eV, ε₁ is negative for one polarisation and positive for another, and that is the widest of several such stretches. But to count as hyperbolic it has to be larger in size than ε₂ in both, and no such range is 0.05 eV wide. Within that stretch it comes nearest at 1.52 eV, where ε is −2.7 + 20i across c and 1.6 + 26i along c."]}, "run_times": {"this_property": ["r²SCAN single point with independent-particle optics (16 atoms, 200 k-points, 100-point k-mesh for the optics, 253 bands, k·p interpolation between the k-points): 2.3 min on 4 vCPUs (AMD EPYC)."]}}